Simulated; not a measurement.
{"formula": "Au4GaSn5", "space_group": "Immm", "property": "relaxed structure and formation energy", "method": {"name": "r²SCAN", "program": "our DFT code", "known_error": "On alloys and other crystals with few anions or none in our tests, it missed measured formation enthalpies by 0.05 eV per atom and volumes by 1.5% on average. Its competing phases and elements may have used any of our builds. Put on one zero, their energies agreed within 0.13 meV per atom in nine of ten, but about one magnetic run in fifty ended in another state."}, "notes": ["A learned potential took the relaxation's first steps, and DFT finished it. No distortion of lower symmetry was looked for, except any that an order of spins or orbitals brings, so the crystal may be unstable against one.", "The values with spin–orbit coupling rest on a further run, with no atom moved. All the others leave it out. In our tests on six compounds, our DFT code and VASP differed by 0.01 eV per atom on average in the coupling's effect on the formation energy.", "The hull is built from a list of measured and predicted phases of these elements, in the same method. Most of those were relaxed by a learned potential and then loosely by DFT, which in a few left the potential's cell as it was.", "In our tests the cohesive energies of 22 transition metals missed by 0.4 eV per atom on average, and a compound carries its elements' errors in proportion.", "The states at the Fermi level are averaged over about 0.1 eV.", "A label such as Au1 counts that element's sites, in the structure's order.", "The formation energy is relative to fcc Au, α-Ga and grey Sn.", "Our list of phases has no other structure of this formula, so none was compared.", "r²SCAN puts grey tin, the reference for Sn, about 0.1 eV per atom too far below white tin, the metal (against the real difference in Mehl et al., arXiv:2010.07168). So a metal's formation energy can be about 0.1 eV too high for each Sn atom, as our fit to measured intermetallics also finds, with a wide scatter. That changes its energy above the hull only where elemental Sn is a competing phase."], "structure": {"cell": {"a": 4.289, "b": 7.246, "c": 15.924}, "sites": [["Au", "4g", 0, 0.2146, 0], ["Au", "4i", 0, 0, 0.2943], ["Ga", "2b", 0, 0.5, 0.5], ["Sn", "2c", 0.5, 0.5, 0], ["Sn", "8l", 0, 0.2715, 0.1693]], "relaxed_in": "r²SCAN", "before_relaxation": {"source": "a calculated one from the Alexandria database", "space_group": "Immm", "cell": {"a": 4.361, "b": 7.352, "c": 15.984}, "sites": [["Au", "4g", 0, 0.2125, 0], ["Au", "4i", 0, 0, 0.2965], ["Ga", "2b", 0, 0.5, 0.5], ["Sn", "2c", 0.5, 0.5, 0], ["Sn", "8l", 0, 0.271, 0.17]]}}, "values": {"formation_energy_eV_per_atom": -0.062, "energy_above_hull_meV_per_atom": 73, "cohesive_energy_eV_per_atom": 3.35, "band_gap_eV": 0.0, "states_at_fermi_level_per_eV_per_atom": 0.38, "unenhanced_sommerfeld_coefficient_mJ_per_K2_per_mol_of_atoms": 0.9, "density_g_per_cm3": 9.74, "volume_Å3_per_atom": 24.74, "magnetic_order": "none", "formation_energy_with_spin_orbit_eV_per_atom": -0.075, "band_gap_with_spin_orbit_eV": 0.0, "states_at_fermi_level_with_spin_orbit_per_eV_per_atom": 0.37, "dimensions_of_bonding": 3, "is_polar": false, "nearest_neighbours_Å": {"Au–Ga": 2.65, "Au–Sn": 2.73}, "neighbours": {"Au1": "2 Ga at 2.65 Å, 4 Sn (2 at 2.73 and 2 at 2.98 Å) and 1 Au at 3.11 Å", "Au2": "7 Sn (4 at 2.77, 2 at 2.80 and 1 at 3.28 Å)", "Ga": "4 Au at 2.65 Å [square, angles 72 to 108°]", "Sn1": "6 Au (4 at 2.98 and 2 at 3.28 Å)", "Sn2": "4 Au (1 at 2.73, 2 at 2.77 and 1 at 2.80 Å) and 3 Sn (1 at 3.31 and 2 at 3.36 Å)"}, "shortest_distances_of_other_pairs_Å": {"Ga–Sn": 3.62}, "lowest_mixture_of_other_formulas": [{"formula": "Au2Sn3", "space_group": "Pnma", "share_of_atoms": 0.75, "formation_energy_eV_per_atom": -0.115, "structure_is_from": "our own calculations"}, {"formula": "Au2Ga2Sn", "space_group": "P6_3/mmc", "share_of_atoms": 0.25, "formation_energy_eV_per_atom": -0.197, "structure_is_by_analogy": true}], "energy_above_that_mixture_meV_per_atom": 73}, "notes_on_the_results": {"notes": ["No lower state came from starting with parallel spins."]}, "run_times": {"relaxation_and_ground_state": ["The learned potential PET-MAD, first guess at the structure, which DFT may not use (10 atoms): 16 s on 4 vCPUs (AMD EPYC).", "Our DFT code, r²SCAN single point, 5 runs (10 atoms): from 11 s (135 k-points, light settings) to 23 s (432 k-points) on 4 vCPUs, summing to 83 s.", "Our DFT code, r²SCAN relaxation, 2 runs (10 atoms): 15 s (200 k-points, 6 steps) and 20 s (432 k-points, 5 steps) on 16 vCPUs (AMD EPYC).", "Our DFT code, r²SCAN single point with band energies (10 atoms, 200 k-points, bands at 171 k-points): 18 s on 16 vCPUs (AMD EPYC).", "Our DFT code, r²SCAN single point with density of states (10 atoms, 80 k-points, 640-point k-mesh for the density of states): 10 s on 16 vCPUs (AMD EPYC).", "Our DFT code, r²SCAN+SOC single point with density of states (10 atoms, 80 k-points, 640-point k-mesh for the density of states): 30 s on 16 vCPUs (AMD EPYC).", "Together these used 31 vCPU-minutes."]}}